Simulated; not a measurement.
{"formula": "Rb2SiSe4", "space_group": "C2/m", "property": "Bader charges", "method": {"name": "r²SCAN+rVV10, with Bader's analysis of the density", "program": "our DFT code", "known_error": "In our tests on over 100 crystals, our DFT code's and VASP's mean charges of an element differed by 0.01 e in the median, and by about 0.3 e at most, in perchlorates, where our DFT code's match a calculation with all the electrons."}, "notes": ["Sites are numbered by element in the order of the structure's list, and are given only where an element's atoms differ by 0.05 e or more.", "A Bader charge is not an oxidation state: in a salt it's usually smaller, and in an alloy it also counts how the atoms share the space.", "Our own script averages the atoms' charges, and gives any maximum of the density on a bond between two like atoms of a non-metal or metalloid to those atoms.", "The remaining notes are on the crystal's structure and ground state.", "The gap in r²SCAN+rVV10 is typically 20 to 30% too narrow, by our tests."], "structure": {"cell": {"a": 14.696, "b": 7.4, "c": 9.71, "beta": 121.95}, "sites": [["Rb", "4i", 0.0921, 0, 0.354], ["Rb", "4i", 0.3427, 0, 0.2122], ["Si", "4i", 0.3401, 0, 0.7907], ["Se", "4i", 0.1784, 0, 0.7576], ["Se", "4i", 0.3738, 0, 0.5951], ["Se", "8j", 0.0921, 0.2506, 0.0398]], "relaxed_in": "r²SCAN+rVV10", "starting_structure": "a calculated one, made by putting other elements into a structure from the Materials Project or the Crystallography Open Database and relaxing it with the learned potential PET-OMat"}, "values": {"mean_charges_e": {"Rb": 0.82, "Si": 2.26, "Se": -0.98}, "charges_of_unlike_sites_e": {"Se1": -1.24, "Se2": -1.3, "Se3": -0.68}, "mean_basin_volumes_Å3": {"Rb": 29.1, "Si": 8.3, "Se": 39.0}}, "ground_state": {"method": "r²SCAN+rVV10", "program": "our DFT code", "energy_above_hull_meV_per_atom": 0, "magnetic_order": "none"}, "run_times": {"this_property": ["Our DFT code, r²SCAN+rVV10 single point with Bader charges (14 atoms, 96 k-points): 25 s on 16 vCPUs (Intel Xeon)."]}}